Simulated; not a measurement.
{"formula": "Bi2CdS4", "space_group": "C2/m", "property": "relaxed structure and ground state", "method": {"name": "r²SCAN+D3", "program": "dft", "in_general": "The crystal is relaxed with density functional theory in a plane-wave PAW code, using r²SCAN+D3, with spin. That is r²SCAN, a meta-GGA functional, with the D3(BJ) correction for dispersion forces. DFT starts from a learned potential's guess (PET-MAD or PET-OMat) where that lies near the starting structure, and from the starting structure too where the guess goes far. A few collinear magnetic orders are tried wherever a moment survives, and the relaxation keeps the starting symmetry unless such an order lowers it. All this is at 0 K, for perfectly ordered crystals, without zero-point energy, spin–orbit coupling or a Hubbard U. D3 adds an attraction between pairs of atoms, whose strength goes by their elements and their numbers of neighbours. It is used with Becke–Johnson damping and without its three-body term. D4 has one, but its pair terms differ too, since they depend on charges and have other fitted numbers. In the binding between layers, chains or molecules, that difference outweighed the triples in about half of 38 crystals that we compared. For some elements the pairs' strength can change abruptly with the number of neighbours, which put steps of up to 75 meV per atom in the energies of their measured crystals as we scaled the cells. Such steps turned up with Cr, Mn, Fe, Co, Ni, Ge, Mo, Tc, Ru, Pd, In, Sn, W, Re, Tl and Pb, though seldom with some of them.", "caveats": ["Spin–orbit coupling, which is left out, may narrow or close this gap. In our tests on 266 insulators with bismuth, pooled over methods from PBE and r²SCAN to hybrids and G₀W₀, it took 0.45 eV off the gap in the median, and up to 1.7."]}, "values": {"volume_Å3_per_atom": 24.34, "density_g_per_cm3": 6.42, "formation_energy_eV_per_atom": -0.553, "band_gap_eV": 1.65, "least_direct_gap_eV": 1.81, "magnetic_order": "none"}, "structure": {"cell": {"a": 13.025, "b": 3.972, "c": 14.686, "beta": 116.27}, "sites": [["Bi", "4i", 0.2158, 0, 0.3682], ["Bi", "4i", 0.3485, 0, 0.1413], ["Cd", "2a", 0, 0, 0], ["Cd", "2c", 0, 0, 0.5], ["S", "4i", 0.0052, 0, 0.1762], ["S", "4i", 0.1761, 0, 0.6827], ["S", "4i", 0.3348, 0, 0.9573], ["S", "4i", 0.3929, 0, 0.5561]], "relaxed_in": "r²SCAN+D3", "starting_structure": "a calculated one from the Open Quantum Materials Database", "before_relaxation": {"space_group": "C2/m", "cell": {"a": 13.383, "b": 4.022, "c": 14.665, "beta": 116.51}, "sites": [["Bi", "4i", 0.2178, 0, 0.3686], ["Bi", "4i", 0.3482, 0, 0.1395], ["Cd", "2a", 0, 0, 0], ["Cd", "2c", 0, 0, 0.5], ["S", "4i", 0.0026, 0, 0.1753], ["S", "4i", 0.1722, 0, 0.6798], ["S", "4i", 0.332, 0, 0.9537], ["S", "4i", 0.389, 0, 0.5576]]}}, "notes_on_the_results": {"notes": ["Relaxed Bi₂CdS₄: space group C2/m, 14 atoms in the primitive cell, 24.34 Å³ per atom, 6.42 g/cm³", "Neighbours: Bi1 has 6 S at 2.70 to 2.94 Å [BiS₆ octahedron, angles 85 to 96°]. Bi2 has 7 S (5 at 2.63 to 2.95 and 2 at 3.39 Å). Cd1 and Cd2 have 6 S at 2.56 to 2.79 Å [CdS₆ octahedron, angles 84 to 96°]. S1 has 1 Cd at 2.56 Å and 3 Bi (2 at 2.73 and 1 at 2.94 Å). S2 has 1 Cd at 2.65 Å and 4 Bi (2 at 2.72 and 2 at 3.39 Å). S3 has 3 Bi (1 at 2.63 and 2 at 2.95 Å) and 2 Cd at 2.79 Å. S4 has 3 Bi (1 at 2.70 and 2 at 2.93 Å) and 2 Cd at 2.75 Å. The shortest Bi–Cd distance is 3.88 Å, Bi–Bi 3.97 Å and Cd–Cd 3.97 Å.", "Formation energy: −0.553 eV per atom, from rhombohedral Bi (space group R-3m), hcp Cd (space group P6_3/mmc) and orthorhombic S₈ (space group Fddd).", "Magnetism: no moments survive from a start with parallel spins.", "Band gap (r²SCAN+D3): 1.65 eV, indirect, from a point near k = (0.01, 0.19, 0.01) to a point near k = (0.67, 0, 0). The least direct gap is 1.81 eV, at a point near k = (0.67, 0, 0). Spin–orbit coupling, which is left out, may narrow or close this gap. In our tests on 266 insulators with bismuth, pooled over methods from PBE and r²SCAN to hybrids and G₀W₀, it took 0.45 eV off the gap in the median, and up to 1.7. Here k is in the reciprocal axes of the conventional cell."]}, "run_times": {"this_calculation": ["The learned potential PET-MAD, first guess at the structure, which DFT may not use (14 atoms): 14 s on 4 vCPUs (AMD EPYC).", "r²SCAN+D3 single point (14 atoms, 36 k-points, spin-polarised): 20 s on 4 vCPUs (Intel Xeon).", "r²SCAN+D3 single point (14 atoms, 144 k-points): 6 s on 16 vCPUs (AMD EPYC).", "r²SCAN+D3 relaxation (14 atoms, 36 k-points, 8 steps): 21 s on 16 vCPUs (Intel Xeon).", "r²SCAN+D3 single point with band energies, 2 runs (14 atoms, 36 k-points): 6 s (bands at 49 k-points) and 9 s (bands at 100 k-points) on 16 vCPUs (AMD EPYC).", "r²SCAN+D3 single point with band energies (14 atoms, 36 k-points, bands at 30 k-points): 9 s on 4 vCPUs (AMD EPYC).", "s-dftd3, D3 dispersion energies at several volumes (14 atoms): 1 s on 4 vCPUs (AMD EPYC).", "Together these used 14 vCPU-minutes."]}}